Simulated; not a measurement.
{"formula": "LaY4Se6", "space_group": "Cmcm", "property": "orbital make-up of the electronic states", "method": {"name": "r²SCAN+rVV10, with Löwdin's projections of the states", "program": "our DFT code", "known_error": "In our tests on 61 crystals, our DFT code and VASP agreed within 0.05 eV on a centre and 1 point on a share nine times in ten, but another choice of orbitals often changes a share by 10 to 60% of itself, and typically moves a centre by 0.1 eV, or by 0.3 for an early metal's d and 0.7 for a metal's p."}, "notes": ["Our DFT code projects the states on free atoms' orbitals, made orthogonal by Löwdin's method, and our own script averages over energy, so counts and shares are approximate.", "A shell's centre is the mean energy of the middle 80% of its filled states, over all its element's atoms, and its marks are the means around their 10% and 90% points. Its count includes its share of the bonds, so a formally empty shell has one too.", "Energies are from the Fermi level, and states are counted down to −12 eV, or −17 for La 5d, Y 4d and Se 4p. A shell may have gaps between its marks, so its centre is a mean and needn't be a level. Weight in a distant band can pull a mark far out, and the centre too.", "Densities of states are of both spins, and are converged to about 5%, except beside narrow peaks and in dips. Those at the Fermi level are averaged over about 0.1 eV, so beside a steep edge they take in its tail.", "The rest of the states lies in shells that aren't named, such as most elements' outer s, or in no orbital, as between the atoms. Most metals' empty p shells aren't projected on, so their neighbours' counts and shares take in part of that weight.", "The d shells of La and Y are wide enough to take in part of the neighbours' states, so their weight in the filled states and at the Fermi level can be too high.", "The f shell of La is empty in the free atom, so its count is mixed in from other states, and its weight in the filled states and at the Fermi level depends much on the projection.", "These states are calculated without spin–orbit coupling, which would split Se 4p."], "values": {"filled_shells": {"La 5d": {"electrons_per_atom": 1.8, "centre_eV": null, "lower_mark_eV": null, "upper_mark_eV": -1.8}, "La 4f": {"electrons_per_atom": 0.2, "centre_eV": -2.83, "lower_mark_eV": -4.5, "upper_mark_eV": -0.2}, "Y 4d": {"electrons_per_atom": 2.1, "centre_eV": null, "lower_mark_eV": null, "upper_mark_eV": -0.3}, "Se 4p": {"electrons_per_atom": 4.6, "centre_eV": -4.55, "lower_mark_eV": -5.9, "upper_mark_eV": -3.2}}, "states_at_the_fermi_level_per_eV_per_atom": 0.33, "mean_states_per_eV_per_atom_in_ranges_from_the_fermi_level": {"−1.5 to 0 eV": 0.18, "−0.3 to 0 eV": 0.31, "0 to 0.3 eV": 0.37, "0 to 1.5 eV": 1.2}, "shares_at_the_fermi_level_percent": {"Y 4d": 74, "Se 4p": 9, "La 5d": 7, "La 4f": 3, "the rest": 6}, "states_at_the_fermi_level_per_eV_per_atom_of_its_element": {"La 5d": 0.25, "La 4f": 0.12, "Y 4d": 0.68, "Se 4p": 0.056}}, "structure": {"cell": {"a": 4.055, "b": 13.335, "c": 20.686}, "sites": [["La", "4c", 0, 0.1578, 0.25], ["Y", "8f", 0, 0.0908, 0.6255], ["Y", "8f", 0, 0.3594, 0.5386], ["Se", "4a", 0, 0, 0], ["Se", "4c", 0, 0.822, 0.25], ["Se", "8f", 0, 0.2678, 0.0905], ["Se", "8f", 0, 0.452, 0.6641]], "relaxed_in": "r²SCAN+rVV10", "starting_structure": "a calculated one from the Alexandria database"}, "ground_state": {"method": "r²SCAN+rVV10", "program": "our DFT code", "energy_above_hull_meV_per_atom": 14, "magnetic_order": "none"}, "notes_on_the_results": {"notes": ["Part of La 5d lies far down, among the s bands, which pull its lower mark down to −12.1 eV, and can pull its centre too, which comes out at −4.85 eV, so neither is given as a value.", "Part of Y 4d lies far down, among the s bands, which pull its lower mark down to −11.1 eV, and can pull its centre too, which comes out at −4.04 eV, so neither is given as a value.", "Within 1.5 eV of the Fermi level the density of states, per eV and atom and averaged over about 0.1 eV, is highest (3.66) at +1.35 eV. Within 1.5 eV of the Fermi level it is lowest (0.025) at the lower end of that range."]}, "run_times": {"this_property": ["Our DFT code, r²SCAN+rVV10 single point with density of states (22 atoms, 243 k-points, 1,156-point k-mesh for the density of states): 11 min on 16 vCPUs (Intel Xeon)."]}}